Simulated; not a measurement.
{"formula": "Sr6GaN5", "space_group": "P6_3/mcm", "property": "lattice thermal conductivity", "of": {"temperature_K": 600}, "method": {"name": "the phonons' Boltzmann equation with three-phonon, four-phonon and isotope scattering, and wave-like tunnelling between branches, on forces from r²SCAN", "program": "The DFT code, phono3py 4.13 and FourPhonon 1.3, with our own scripts for the force constants", "known_error": "In our test of r²SCAN near 300 K on 7 crystals with such strongly damped phonons, it was typically a factor of 1.4 from the measured value, and mostly too low."}, "notes": ["The conductivity is a mean over directions, for the perfect lattice as it is at 0 K, whether or not that survives to this temperature.", "The force constants were fitted to the forces in 46 randomly displaced supercells, with Born charges found by perturbation theory with r²SCAN.", "The strongest bonds set the cubic forces' share, which says little of a loosely held atom.", "The carriers' medians are weighted by the heat that each mode carries, and that of the free path needn't be the product of the other two. These medians follow whichever modes still carry the heat, so more scattering can raise them.", "Branches are counted from the lowest at each wavevector.", "The phonons' mesh has 245 wavevectors, and a listed mode's share of the heat is that of all its equivalent wavevectors together. The modes nearest Γ also stand for the longer waves that the mesh misses, so their shares, and those of the lowest frequencies, depend on the mesh. The four-phonon rates are sampled at random, so the lifetime and share of a mode that is scattered mostly that way can be far off.", "Tunnelling between branches is in the conductivity, and is left out of the shares of the heat and of the medians.", "The grains' walls are taken to scatter every phonon. The values by axis within one grain have the bulk crystal's tunnelling.", "Wavevectors q are in the reciprocal axes of the conventional cell."], "caution": "Some of these results are doubtful; see the notes after them.", "values": {"conductivity_W_per_m_K": 1.8, "conductivity_by_axis_W_per_m_K": {"a": 1.6, "b": 1.6, "c": 2.2}, "isotopically_pure_conductivity_W_per_m_K": 1.8, "conductivity_in_100_nm_grains_W_per_m_K": 1.6, "conductivity_by_axis_within_one_100_nm_grain_W_per_m_K": {"a": 1.5, "b": 1.5, "c": 1.7}, "frequency_below_which_heat_is_carried_in_100_nm_grains_cm-1": {"50%": 58, "90%": 145}, "percent_of_heat_by_the_lowest_three_branches_in_100_nm_grains": 52, "lattice_thermal_diffusivity_mm2_per_s": 0.95, "isochoric_heat_capacity_MJ_per_m3_K": 1.92, "heat_carriers": {"median_free_path_nm": 10, "median_speed_km_per_s": 2.7, "median_lifetime_ps": 4.0, "percent_of_heat_capacity_that_carries_half_the_heat": 0.94}, "frequency_below_which_heat_is_carried_cm-1": {"50%": 46, "90%": 137}, "percent_of_heat_by_frequency_cm-1": {"0 to 40": 33, "40 to 60": 27, "60 to 80": 13, "80 to 100": 9, "100 to 120": 6, "120 to 140": 4, "140 to 160": 3, "160 to 180": 1, "180 to 200": 1, "over 200": 4}, "percent_of_heat_by_branch": {"1": 16, "2": 22, "3": 22, "4": 4, "5": 4, "6": 3, "7 to 72": 30}, "modes_that_carry_the_most_heat": [{"branch": 2, "at": "q = (1/7, 0, 1/5)", "equivalent_wavevectors": 12, "frequency_cm-1": 29, "speed_km_per_s": 3.7, "lifetime_ps": 16, "percent_of_heat": 10.5}, {"branch": 3, "at": "q = (1/7, 0, 0)", "equivalent_wavevectors": 6, "frequency_cm-1": 43, "speed_km_per_s": 5.1, "lifetime_ps": 8.0, "percent_of_heat": 6.2}, {"branch": 3, "at": "q = (0, 0, 1/5)", "equivalent_wavevectors": 2, "frequency_cm-1": 28, "speed_km_per_s": 5.5, "lifetime_ps": 30, "percent_of_heat": 5.2}, {"branch": 1, "at": "q = (1/7, 0, 1/5)", "equivalent_wavevectors": 12, "frequency_cm-1": 26, "speed_km_per_s": 2.7, "lifetime_ps": 12, "percent_of_heat": 4.0}, {"branch": 2, "at": "q = (1/7, 0, 0)", "equivalent_wavevectors": 6, "frequency_cm-1": 24, "speed_km_per_s": 2.8, "lifetime_ps": 16, "percent_of_heat": 3.9}, {"branch": 3, "at": "q = (1/7, 0, 2/5)", "equivalent_wavevectors": 12, "frequency_cm-1": 42, "speed_km_per_s": 3.3, "lifetime_ps": 8.4, "percent_of_heat": 3.4}, {"branch": 1, "at": "q = (1/7, 1/7, 1/5)", "equivalent_wavevectors": 12, "frequency_cm-1": 36, "speed_km_per_s": 3.2, "lifetime_ps": 5.0, "percent_of_heat": 1.9}, {"branch": 3, "at": "q = (1/7, 1/7, 2/5)", "equivalent_wavevectors": 12, "frequency_cm-1": 53, "speed_km_per_s": 3.4, "lifetime_ps": 4.8, "percent_of_heat": 1.8}], "heat_capacity_weighted_anharmonic_linewidth_percent_of_frequency": 6.7, "cubic_forces_at_classical_thermal_displacements_percent_of_harmonic": 26, "four_phonon_percent_of_heat_carrying_phonons_scattering": 15, "tunnelling_percent_of_conductivity": 24}, "structure": {"cell": {"a": 6.671, "c": 12.989}, "sites": [["Sr", "12k", 0.4077, 0, 0.1241], ["Ga", "2a", 0, 0, 0.25], ["N", "4d", "1/3", "2/3", 0], ["N", "6g", 0.7161, 0, 0.25]], "relaxed_in": "r²SCAN", "starting_structure": "a measured one from the Crystallography Open Database"}, "ground_state": {"method": "r²SCAN", "program": "dft", "energy_above_hull_meV_per_atom": 0, "magnetic_order": "none"}, "notes_on_the_results": {"notes": ["The conductivity would be 15% higher without four-phonon scattering, and unchanged in the relaxation-time approximation.", "Our own correction for the longest sound waves, which phono3py's mesh samples poorly, gives 10% of the conductivity.", "Tunnelling isn't calculated again for the mean values without four-phonon scattering, with one isotope of each element and in grains, but is held at 0.43 W/(m K).", "By the fitted force constants, the lowest optical mode at Γ is 45 cm⁻¹, moving the atoms mostly perpendicular to c, with 94% of its kinetic energy on Sr; and the lowest mode of the waves that double the cell, at A, is 27 cm⁻¹, moving the atoms mostly perpendicular to c, with 82% of its kinetic energy on Sr. Under 40 cm⁻¹ the fit can be off by tens of cm⁻¹, and can hide a weak instability.", "At 600 K its phonons are strongly damped. Heat then also shifts their frequencies, which is left out, and can change the value by a third or more.", "A separate calculation of its harmonic spectrum, by frozen waves, found no imaginary mode at its own wavevectors.", "The remaining notes are on the crystal's structure and ground state.", "At its size, the gap in r²SCAN is typically 20 to 40% too narrow, by our tests, and can be under half the real one."]}, "run_times": {"this_property": ["Drawing of randomly displaced supercells: 2 s on 4 vCPUs (AMD EPYC).", "r²SCAN single point, 50 runs: from 15 s (72 atoms, 6 k-points) to 64 s (120 atoms, 2×2×2 k-mesh) on 16 vCPUs (AMD EPYC), summing to 25 min.", "r²SCAN DFPT permittivity and Born charges with their ground state (24 atoms, 108 k-points, further k-points of its own for the field's response): 93 s on 16 vCPUs (AMD EPYC).", "phono3py and FourPhonon, phonon Boltzmann transport with three-phonon scattering and randomly sampled four-phonon processes, after a fit of force constants to given forces (24 atoms, 245 three-phonon q-points): 3.8 min on 16 vCPUs (Intel Xeon).", "Together these used 8.1 vCPU-hours."]}}